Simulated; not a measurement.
{"formula": "HgBeSe2", "space_group": "I-42d", "property": "self-trapping of a carrier as a small polaron", "of": {"carrier": "hole"}, "method": {"name": "r²SCAN supercell at one k-point, searched from several distortions in PBEsol, with the carrier's self-interaction avoided by taking its energy from an orbital of the distorted, neutral cell and its forces from a run with a twentieth of it", "program": "VASP 6.6.1, with our DFT code for the permittivities", "known_error": "In 34 cases in oxides and halides, of which only three were free holes, it agreed with measurement on whether a carrier traps itself."}, "notes": ["The supercell has 48 atoms, and its images lie 10.6 Å apart. In that cell, at one mean-value k-point, away from Γ, VASP relaxed three starting distortions with PBEsol, in which none bound the hole, and then the likeliest of them with r²SCAN. In r²SCAN, at that k-point, the undistorted cell's highest filled orbital is 82% on Se and 14% on Hg, counting only what lies within spheres about the atoms.", "A starting distortion around a single atom was calculated for Se, and for no other element.", "The values leave out spin–orbit coupling.", "The remaining notes are on the crystal's structure and ground state.", "The gap in r²SCAN is typically 20 to 30% too narrow, by our tests."], "values": {"trapping_energy_eV": 0.0}, "structure": {"cell": {"a": 5.743, "c": 10.849}, "sites": [["Hg", "4a", 0, 0, 0], ["Be", "4b", 0, 0, 0.5], ["Se", "8d", 0.3128, 0.25, 0.125]], "relaxed_in": "r²SCAN", "starting_structure": "a calculated one from the Alexandria database"}, "ground_state": {"method": "r²SCAN", "program": "our DFT code", "energy_above_hull_meV_per_atom": 30, "magnetic_order": "none"}, "notes_on_the_results": {"notes": ["No self-trapped hole was found. From the likeliest starting structure it spread too far to count as localised in both functionals, even when the forces that it exerts on the atoms were artificially increased. So the trapping energy is given as 0. A large polaron, wider than the cell, isn't ruled out."]}, "run_times": {"this_property": ["Our DFT code, r²SCAN single point (8 atoms, 75 k-points): 6 s on 4 vCPUs (AMD EPYC).", "Our DFT code, r²SCAN DFPT Γ-point phonons, permittivity and Born charges with their ground state (8 atoms, 147 k-points, further k-points of its own for the field's response): 46 s on 16 vCPUs (AMD EPYC)."]}}